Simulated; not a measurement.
{"formula": "La6Sb5S", "space_group": "C2/m", "property": "Bader charges", "method": {"name": "r²SCAN+rVV10, with Bader's analysis of the density", "program": "our DFT code", "known_error": "In our tests on over 100 crystals, our DFT code's and VASP's mean charges of an element differed by 0.01 e in the median, and by about 0.3 e at most, in perchlorates, where our DFT code's match a calculation with all the electrons."}, "notes": ["A Bader charge is not an oxidation state: in a salt it's usually smaller, and in an alloy it also counts how the atoms share the space.", "Our own script averages the atoms' charges, and gives any maximum of the density on a bond between two like atoms of a non-metal or metalloid to those atoms.", "Electrons between the atoms, as in an electride, count as an atom's unless the density has a maximum there.", "The values leave out spin–orbit coupling."], "structure": {"cell": {"a": 7.88, "b": 13.624, "c": 7.875, "beta": 109.46}, "sites": [["La", "4i", 0.2579, 0, 0.7474], ["La", "8j", 0.2434, 0.3379, 0.7444], ["Sb", "2a", 0, 0, 0], ["Sb", "4g", 0, 0.3299, 0], ["Sb", "4h", 0, 0.1661, 0.5], ["S", "2d", 0, 0.5, 0.5]], "relaxed_in": "r²SCAN+rVV10", "starting_structure": "a calculated one from the Alexandria database"}, "values": {"mean_charges_e": {"La": 1.6, "Sb": -1.63, "S": -1.46}, "mean_basin_volumes_Å3": {"La": 24.3, "Sb": 43.9, "S": 33.3}}, "ground_state": {"method": "r²SCAN+rVV10", "program": "our DFT code", "energy_above_hull_meV_per_atom": 15, "magnetic_order": "none"}, "run_times": {"this_property": ["Our DFT code, r²SCAN+rVV10 single point with Bader charges (12 atoms, 252 k-points): 28 s on 16 vCPUs (AMD EPYC)."]}}